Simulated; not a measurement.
{"formula": "Pd8Sn2Sb", "space_group": "Immm", "property": "optical response and colour of a metal", "method": {"name": "r²SCAN", "program": "dft", "known_error": "In our tests on 21 metals, its reflectance near 633 nm missed the measured one by 4 percentage points in the median, but by 19 to 28 in copper, TiN and AuAl₂, and in an earlier test by 38 in VN."}, "notes": ["The spectrum is that of independent particles, without local fields or spin–orbit coupling. The free electrons' damping isn't calculated, but taken as 0.1 eV. The transitions between bands are smeared by 0.1 eV, and their lifetimes, which would smooth peaks and dips, are left out.", "A reflectance is a flat surface's at normal incidence, and the colour is that of its mirror reflection in daylight. They and ε are means over polarisations. The film is free-standing and has that mean ε, and the sunlight is AM1.5G. The sphere is far smaller than the wavelength, and a value for a range is a mean over photon energy.", "The lowest plasmon is taken as the first energy at which ε₁ rises through zero with an ε₂ under 2, or under 5 if that zero is sharp."], "structure": {"cell": {"a": 4.136, "b": 7.384, "c": 12.146}, "sites": [["Pd", "4g", 0, 0.2921, 0], ["Pd", "4i", 0, 0, 0.1527], ["Pd", "8l", 0, 0.2355, 0.3382], ["Sn", "4j", 0.5, 0, 0.3212], ["Sb", "2b", 0, 0.5, 0.5]], "relaxed_in": "r²SCAN", "starting_structure": "a calculated one from the Alexandria database"}, "values": {"unscreened_plasma_energy_of_free_electrons_eV": 4.5, "least_unscreened_plasma_energy_over_polarisations_eV": 3.98, "polarisation_of_plasmon_and_onset": "along b", "lowest_plasmon_eV": null, "interband_onset_eV": null, "reflectance_percent": {"450 nm": 51, "550 nm": 60, "633 nm": 62, "650 nm": 62}, "permittivity_at_633_nm": {"ε1": -7.6, "ε2": 18}, "interband_ε2": {"0.5 eV": 78, "0.75 eV": 53, "1 eV": 42, "1.25 eV": 27, "1.5 eV": 20, "2 eV": 17, "3 eV": 8.4, "5 eV": 6.2}, "plasmonic_quality_−ε1/ε2_at_633_nm": 0.43, "colour_CIELAB": {"L*": 82, "a*": -1, "b*": 8, "C*": 8}, "sunlight_absorbed_by_an_opaque_piece_percent": 36, "daylight_through_a_10_nm_film_percent": 29, "width_of_hyperbolic_range_eV": 0.0, "absorption_of_a_small_sphere_in_water_um2_per_um3": {"400 to 700 nm": 23, "700 to 1350 nm": 5.1}, "mean_interband_ε2_from_800_to_2500_nm": 41}, "ground_state": {"method": "r²SCAN", "program": "dft", "energy_above_hull_meV_per_atom": 39, "magnetic_order": "none"}, "notes_on_the_results": {"notes": ["The free electrons' plasma energy is 4.50 eV (4.0 along a, 4.8 along b and 4.7 along c). The plasmon is given for light polarised along b, where the crystal conducts best. That polarisation's ε₁ first rises through zero at 4.85 eV, but with an ε₂ of 6.0 that is too damped to count as a plasmon. That polarisation has no plasmon up to 24 eV.", "For light polarised along b, the ε₂ of the transitions between bands is already over 1 at 0.3 eV, the lowest energy that is looked at, so no onset is given.", "At 633 nm, depending on the polarisation, it reflects 59% along a, 63% along b and 63% along c, a contrast of 4 points.", "The absorption of a small sphere of it in water has no strong, clear peak between 0.5 and 5 eV, but rises to 61 μm² per μm³ by 5 eV. The sphere's plasmon needs ε₁ near −3.5 and a small ε₂.", "From 5.69 eV to 7.48 eV, ε₁ is negative for one polarisation and positive for another, and that is the widest of several such stretches. But to count as hyperbolic it has to be larger in size than ε₂ in both, and no such range is 0.05 eV wide. Within that stretch it comes nearest at 6.92 eV, where ε is 0.70 + 4.3i along a, −0.67 + 4.2i along b and 0.04 + 4.5i along c."]}, "run_times": {"this_property": ["r²SCAN single point with independent-particle optics (11 atoms, 324 k-points, 162-point k-mesh for the optics, 191 bands, k·p interpolation between the k-points): 3.4 min on 4 vCPUs (Intel Xeon)."]}}